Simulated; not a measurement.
{"formula": "Sc4Zn2In5", "space_group": "P2/m", "property": "relaxed structure and formation energy", "method": {"name": "r²SCAN", "program": "dft", "known_error": "On alloys and other crystals with few anions or none in our tests, it missed measured formation enthalpies by 0.05 eV per atom and volumes by 1.5% on average. Its competing phases and elements may have used any of our builds. Put on one zero, their energies agreed within 0.13 meV per atom in nine of ten, but about one magnetic run in fifty ended in another state."}, "notes": ["The hull is built from a list of measured and predicted phases of these elements, in the same method. Most of those were relaxed by a learned potential and then loosely by DFT, which in a few left the potential's cell as it was.", "In our tests the cohesive energies of 22 transition metals missed by 0.4 eV per atom on average, and a compound carries its elements' errors in proportion.", "The states at the Fermi level are averaged over about 0.1 eV.", "A label such as Sc1 counts that element's sites, in the structure's order.", "The formation energy is relative to hcp Sc (ferromagnetic in r²SCAN, unlike the real metal; the moments lower that metal by about 40 meV per Sc atom), hcp Zn and tetragonal In.", "Our list of phases has no other structure of this formula, so none was compared."], "caution": "Some of these results are doubtful; see the notes after them.", "structure": {"cell": {"a": 7.524, "b": 3.382, "c": 9.246, "beta": 93.97}, "sites": [["Sc", "2m", 0.2651, 0, 0.5729], ["Sc", "2m", 0.3089, 0, 0.1385], ["Zn", "2n", 0.4276, 0.5, 0.373], ["In", "1b", 0, 0.5, 0], ["In", "2n", 0.0509, 0.5, 0.3306], ["In", "2n", 0.3465, 0.5, 0.8553]], "relaxed_in": "r²SCAN", "before_relaxation": {"source": "a calculated one from the Alexandria database", "space_group": "P2/m", "cell": {"a": 7.632, "b": 3.382, "c": 9.279, "beta": 93.56}, "sites": [["Sc", "2m", 0.2665, 0, 0.5768], ["Sc", "2m", 0.304, 0, 0.1394], ["Zn", "2n", 0.4264, 0.5, 0.3729], ["In", "1b", 0, 0.5, 0], ["In", "2n", 0.0506, 0.5, 0.3331], ["In", "2n", 0.3503, 0.5, 0.8583]]}}, "values": {"formation_energy_eV_per_atom": -0.453, "energy_above_hull_meV_per_atom": 37, "cohesive_energy_eV_per_atom": 3.28, "band_gap_eV": 0.0, "states_at_fermi_level_per_eV_per_atom": 0.62, "unenhanced_sommerfeld_coefficient_mJ_per_K2_per_mol_of_atoms": 1.45, "density_g_per_cm3": 6.26, "volume_Å3_per_atom": 21.34, "magnetic_order": "ferromagnetic", "kind_of_order_is_decided_in_this_method": false, "net_moment_μB_per_formula_unit": 0.49, "dimensions_of_bonding": 3, "is_polar": false, "nearest_neighbours_Å": {"Zn–Zn": 2.52, "Zn–In": 2.8, "Sc–Zn": 2.84, "In–In": 3.01}, "neighbours": {"Sc1": "4 Zn (2 at 2.84 and 2 at 2.88 Å), 6 In (2 at 3.10, 2 at 3.13 and 2 at 3.16 Å) and 2 Sc at 3.38 Å", "Sc2": "2 Zn at 2.84 Å, 8 In at 3.08 to 3.20 Å and 2 Sc at 3.38 Å", "Zn": "1 Zn at 2.52 Å, 2 In at 2.80 and 2.83 Å and 6 Sc (4 at 2.84 and 2 at 2.88 Å)", "In1": "6 In (2 at 3.01, 2 at 3.05 and 2 at 3.38 Å) and 4 Sc at 3.08 Å", "In2": "1 Zn at 2.83 Å, 5 In at 3.05 to 3.38 Å and 6 Sc (2 at 3.10, 2 at 3.16 and 2 at 3.20 Å)", "In3": "1 Zn at 2.80 Å, 5 In at 3.01 to 3.41 Å and 6 Sc (2 at 3.09, 2 at 3.13 and 2 at 3.15 Å)"}, "lowest_mixture_of_other_formulas": [{"formula": "ScZnIn", "space_group": "P6_3mc", "share_of_atoms": 0.545, "formation_energy_eV_per_atom": -0.479, "structure_is_from": "OQMD"}, {"formula": "ScIn2", "space_group": "Cmmm", "share_of_atoms": 0.273, "formation_energy_eV_per_atom": -0.467, "structure_is_from": "the Materials Project"}, {"formula": "ScIn", "space_group": "P4/mmm", "share_of_atoms": 0.182, "formation_energy_eV_per_atom": -0.556, "structure_is_from": "the Materials Project"}], "energy_above_that_mixture_meV_per_atom": 37}, "notes_on_the_results": {"notes": ["DFT reaches this structure both by itself and after a learned potential has taken the relaxation's first steps. No distortion of lower symmetry was looked for, except any that an order of spins or orbitals brings, so the crystal may be unstable against one.", "The magnetic order is undecided, since the lowest states are too close to rank with confidence. DFT often gives a metal weak moments that the real one lacks, so this one's may not be real."]}, "run_times": {"relaxation_and_ground_state": ["The learned potential PET-MAD, first guess at the structure, which DFT may not use (11 atoms): 22 s on 4 vCPUs (Intel Xeon).", "r²SCAN single point, 4 runs (11 atoms): from 15 s (140 k-points, light settings) to 31 s (48 k-points, spin-polarised) on 4 vCPUs (AMD EPYC), summing to 80 s.", "r²SCAN single point, 22 runs: from 9 s (11 atoms, 360 k-points) to 47 s (11 atoms, 140 k-points, spin-polarised, light settings) on 16 vCPUs (AMD EPYC), summing to 7.0 min.", "r²SCAN relaxation, 8 runs (11 atoms): from 14 s (72 k-points, spin-polarised, 4 steps) to 1.8 min (360 k-points, spin-polarised, 7 steps) on 16 vCPUs (AMD EPYC), summing to 5.7 min.", "r²SCAN single point with band energies (11 atoms, 360 k-points, bands at 289 k-points, spin-polarised): 38 s on 16 vCPUs (AMD EPYC).", "Together these used 3.7 vCPU-hours."]}}